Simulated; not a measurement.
{"formula": "C18H12CuN6S4", "space_group": "P-1", "property": "relaxed structure and formation energy", "method": {"name": "r²SCAN+rVV10", "program": "dft", "known_error": "On molecular and organic crystals with hydrogen in our tests, none with a Hubbard U, it put 14 formation energies 0.1 eV per atom below their measured enthalpies, and made volumes 5% too small, on average. Its competing phases and elements may have used any of our builds. Put on one zero, their energies agreed within 0.13 meV per atom in nine of ten, but about one magnetic run in fifty ended in another state."}, "notes": ["The hull is built from a list of measured and predicted phases of these elements, in the same method. Most of those were relaxed by a learned potential and then loosely by DFT, which in a few left the potential's cell as it was.", "In our tests the cohesive energies of 22 transition metals missed by 0.4 eV per atom on average, and a compound carries its elements' errors in proportion.", "The formation energy leaves out zero-point energy, which matters with so much hydrogen, and in our tests those of compounds rich in N–H bonds lay 0.06 to 0.19 eV per atom below their measured enthalpies.", "The cohesive energy is relative to free atoms, and not to free molecules.", "An organic compound can lie far above the hull and still keep, since its bonds change only over high barriers.", "The groups are judged by their atoms' distances, and leave out bonds to metals.", "A label such as C1 counts that element's sites, in the structure's order.", "The formation energy is relative to fcc Cu, graphite, N₂ molecules, H₂ molecules and orthorhombic S₈.", "Our list of phases has no other structure of this formula, so none was compared.", "Without a U, the gap in r²SCAN+rVV10 of a compound with moments on an open d shell can be several times too narrow.", "r²SCAN+rVV10 can choose the wrong magnetic order, or give one to a crystal that really has none."], "caution": "Some of these results are doubtful; see the notes after them.", "values": {"formation_energy_eV_per_atom": 0.113, "energy_above_hull_meV_per_atom": 289, "cohesive_energy_eV_per_atom": 5.06, "band_gap_eV": 0.81, "gap_is_direct": false, "least_direct_gap_eV": 1.08, "density_g_per_cm3": 1.66, "volume_Å3_per_atom": 12.33, "magnetic_order": "ferromagnetic", "kind_of_order_is_decided_in_this_method": false, "net_moment_μB_per_formula_unit": 1.0, "covalent_groups_of_non_metals_per_formula_unit": {"C5H6N": 2, "C4N2S2": 2}, "dimensions_of_bonding": 0, "is_polar": false, "nearest_neighbours_Å": {"N–H": 1.02, "C–H": 1.08, "C–N": 1.16, "C–C": 1.38, "C–S": 1.73, "Cu–S": 2.25}, "neighbours": {"Cu": "4 S (2 at 2.25 and 2 at 2.27 Å) [CuS₄ square]", "C1 and C2": "1 H at 1.08 Å, 1 N at 1.34 Å and 1 C at 1.38 Å (N–C–C 119°)", "C3, C4 and C6": "1 H at 1.08 Å and 2 C at 1.38 to 1.39 Å (C–C–C 119 to 120°)", "C5 and C8": "2 C at 1.38 to 1.41 Å (120 to 121° apart) and 1 S at 1.73 Å", "C7 and C9": "1 N at 1.16 Å and 1 C at 1.41 Å (N–C–C 176 to 178°)", "N1": "1 H at 1.02 Å and 2 C at 1.34 Å (C–N–C 123°)", "N2 and N3": "1 C at 1.16 Å", "H1": "1 N at 1.02 Å, facing 1 N at 2.35 Å (N–H···N 122°)", "H2, H3, H4, H5 and H6": "1 C at 1.08 Å", "S1 and S2": "1 C at 1.73 Å and 1 Cu at 2.25 to 2.27 Å (C–S–Cu 102°)"}, "lowest_mixture_of_other_formulas": [{"formula": "C", "share_of_atoms": 0.39}, {"formula": "C3H6N6", "space_group": "P2_1/c", "share_of_atoms": 0.244, "formation_energy_eV_per_atom": -0.23}, {"formula": "(NH4)2S5", "space_group": "P2_1/c", "share_of_atoms": 0.183, "formation_energy_eV_per_atom": -0.3, "structure_is_from": "the Materials Project"}, {"formula": "(NH4)2S", "space_group": "Fm-3m", "share_of_atoms": 0.134, "formation_energy_eV_per_atom": -0.377, "structure_is_from": "OQMD"}, {"formula": "CuS", "space_group": "R-3m", "share_of_atoms": 0.049, "formation_energy_eV_per_atom": -0.291, "structure_is_from": "our own calculations"}], "energy_above_that_mixture_meV_per_atom": 289}, "measured": ["Measured at 100 K: a = 7.546 Å, b = 9.011 Å, c = 9.257 Å, α = 115.33°, β = 95.22° and γ = 108.56° (Chuang et al., Acta Crystallographica B, 2017; COD 2108135). The relaxed volume is 2.8% smaller. In the measured cell, the relaxed fractional coordinates put every atom but H within 0.07 Å of its measured place, and every H within 0.24 Å. A measured place of H is often rough, above all where it was found with X-rays, which hardly see H and put it too near the atom that it is bonded to.", "Measured: volume 12.68 Å³/atom (100 K, diffraction)."], "structure": {"cell": {"a": 7.424, "b": 8.954, "c": 9.211, "alpha": 115.76, "beta": 95.1, "gamma": 108.2}, "sites": [["Cu", "1a", 0, 0, 0], ["C", "2i", 0.1551, 0.4848, 0.27], ["C", "2i", 0.1741, 0.7729, 0.4631], ["C", "2i", 0.2223, 0.4592, 0.3983], ["C", "2i", 0.2428, 0.7534, 0.5951], ["C", "2i", 0.263, 0.1911, 0.8342], ["C", "2i", 0.2669, 0.5949, 0.562], ["C", "2i", 0.3227, 0.2566, 0.7249], ["C", "2i", 0.3988, 0.2057, 0.9576], ["C", "2i", 0.3991, 0.6982, 0.0147], ["N", "2i", 0.1328, 0.6391, 0.3063], ["N", "2i", 0.2331, 0.6153, 0.989], ["N", "2i", 0.3646, 0.3025, 0.6281], ["H", "2i", 0.0829, 0.6554, 0.2091], ["H", "2i", 0.117, 0.3877, 0.1385], ["H", "2i", 0.1488, 0.8899, 0.4753], ["H", "2i", 0.2412, 0.3355, 0.3705], ["H", "2i", 0.2762, 0.8602, 0.7219], ["H", "2i", 0.3212, 0.576, 0.6632], ["S", "2i", 0.0129, 0.0826, 0.7992], ["S", "2i", 0.3307, 0.1092, 0.081]], "relaxed_in": "r²SCAN+rVV10", "before_relaxation": {"source": "a measured one from the Crystallography Open Database", "space_group": "P-1", "cell": {"a": 7.546, "b": 9.011, "c": 9.257, "alpha": 115.33, "beta": 95.22, "gamma": 108.56}, "sites": [["Cu", "1a", 0, 0, 0], ["C", "2i", 0.1488, 0.4871, 0.2693], ["C", "2i", 0.1725, 0.7734, 0.4616], ["C", "2i", 0.2214, 0.4629, 0.3961], ["C", "2i", 0.2464, 0.7549, 0.592], ["C", "2i", 0.2625, 0.1913, 0.8366], ["C", "2i", 0.2713, 0.5983, 0.5585], ["C", "2i", 0.3239, 0.2603, 0.7288], ["C", "2i", 0.3947, 0.2032, 0.9574], ["C", "2i", 0.4033, 0.7011, 0.0159], ["N", "2i", 0.1265, 0.6402, 0.3057], ["N", "2i", 0.2399, 0.6189, 0.9916], ["N", "2i", 0.3665, 0.3092, 0.635], ["H", "2i", 0.0803, 0.6538, 0.2229], ["H", "2i", 0.1146, 0.4108, 0.1622], ["H", "2i", 0.157, 0.8757, 0.4779], ["H", "2i", 0.2358, 0.3498, 0.3643], ["H", "2i", 0.285, 0.8507, 0.7045], ["H", "2i", 0.3229, 0.5892, 0.6457], ["S", "2i", 0.0145, 0.0854, 0.8012], ["S", "2i", 0.3274, 0.1071, 0.0809]]}}, "notes_on_the_results": {"notes": ["DFT reaches this structure both by itself and after a learned potential has taken the relaxation's first steps. No distortion of lower symmetry was looked for, except any that an order of spins or orbitals brings, so the crystal may be unstable against one.", "Another state ties with parallel spins, which are shown by convention.", "The strongest bonds, judged by their lengths, form separate CuC₈N₄S₄ and C₅H₆N groups, and the shortest contact between those is N–H at 2.35 Å. Between atoms other than H it is N–N at 3.01 Å.", "The CuS in the mixture lies 8 meV per atom below a measured form, which is in space group P6_3/mmc (COD 9009723).", "The magnetic order is undecided, since the lowest states are too close to rank with confidence. The spins lie 7.4 Å or more apart and hardly couple, so they would be paramagnetic at all but the lowest temperatures.", "The band gap runs from the top of the valence bands at the zone-boundary point k = (0.5, 0, −0.5) in the majority spin to the bottom of the conduction bands at the zone-boundary point k = (0, 0.5, 0) in the other. The least direct gap within one spin lies at a point near k = (0.21, −0.6, 0.12). Here k is in the reciprocal axes of the conventional cell."]}, "run_times": {"relaxation_and_ground_state": ["The learned potential PET-MAD, first guess at the structure, which DFT may not use (41 atoms): 38 s on 4 vCPUs (AMD EPYC).", "r²SCAN+rVV10 single point, 19 runs: from 10 s (41 atoms, 36 k-points, light settings) to 47 s (41 atoms, 96 k-points, spin-polarised) on 16 vCPUs (AMD EPYC), summing to 5.8 min.", "r²SCAN+rVV10 relaxation, 5 runs (spin-polarised): from 23 s (41 atoms, 45 k-points, 2 steps) to 79 s (41 atoms, 36 k-points, 14 steps) on 16 vCPUs (AMD EPYC), summing to 3.8 min.", "r²SCAN+rVV10 single point with band energies, 2 runs (41 atoms, 80 k-points, spin-polarised): 45 s (bands at 155 k-points) and 52 s (bands at 59 k-points) on 16 vCPUs (AMD EPYC).", "Together these used 3.0 vCPU-hours."]}}